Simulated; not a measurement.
{"formula": "FeAl3", "space_group": "Cmcm", "property": "optical response and colour of a metal", "method": {"name": "r²SCAN", "program": "dft", "known_error": "In our tests on 21 metals, its reflectance near 633 nm missed the measured one by 4 percentage points in the median, but by 19 to 28 in copper, TiN and AuAl₂, and in an earlier test by 38 in VN."}, "notes": ["The spectrum is that of independent particles, without local fields or spin–orbit coupling. The free electrons' damping isn't calculated, but taken as 0.1 eV. The transitions between bands are smeared by 0.1 eV, and their lifetimes, which would smooth peaks and dips, are left out.", "A reflectance is a flat surface's at normal incidence, and the colour is that of its mirror reflection in daylight. They and ε are means over polarisations. The film is free-standing and has that mean ε, and the sunlight is AM1.5G. The sphere is far smaller than the wavelength, and a value for a range is a mean over photon energy. The dip is the lowest clear local minimum from 390 to 750 nm, and its place is only rough.", "These are the figures of the magnetic order that is given, and can change much with that order. The plasma energy and colour can be far off if the moments are false.", "The lowest plasmon is taken as the first energy at which ε₁ rises through zero with an ε₂ under 2, or under 5 if that zero is sharp. The strongest peak of energy loss can lie far higher. Over 8 eV ε₁ often grazes zero, so the plasmon can be many eV wide, and another zero could have counted. Its energy hasn't been tested against measurement.", "The remaining notes are on the crystal's structure and ground state.", "The crystal's structure is within 0.1 Å of space group P6_3/mmc.", "r²SCAN puts the magnetic metals Cr, Fe and Co too low in energy beside many of their compounds, so one that has been made can seem unstable, most of all where that element is among its competing phases.", "r²SCAN can give a metal moments that are too large, or that the real one lacks, and can choose the wrong order."], "caution": "The crystal's structure or ground state is in some doubt; see the notes after the results.", "structure": {"cell": {"a": 4.135, "b": 7.071, "c": 7.699}, "sites": [["Fe", "4c", 0, 0.1645, 0.25], ["Al", "4c", 0, 0.4995, 0.25], ["Al", "8f", 0, 0.1669, 0.5771]], "relaxed_in": "r²SCAN", "starting_structure": "a calculated one from the Alexandria database"}, "values": {"unscreened_plasma_energy_of_free_electrons_eV": 3.03, "least_unscreened_plasma_energy_over_polarisations_eV": 2.04, "polarisation_of_plasmon_and_onset": "along a", "lowest_plasmon_eV": 18.17, "interband_onset_eV": null, "reflectance_percent": {"450 nm": 43, "550 nm": 43, "633 nm": 41, "650 nm": 41}, "permittivity_at_633_nm": {"ε1": 12, "ε2": 11}, "dip_in_reflectance": {"wavelength_nm": 690, "reflectance_percent": 40}, "interband_ε2": {"0.5 eV": 25, "0.75 eV": 29, "1 eV": 23, "1.25 eV": 18, "1.5 eV": 12, "2 eV": 11, "3 eV": 18, "5 eV": 19}, "colour_CIELAB": {"L*": 71, "a*": -2, "b*": -1, "C*": 3}, "sunlight_absorbed_by_an_opaque_piece_percent": 54, "daylight_through_a_10_nm_film_percent": 31, "width_of_hyperbolic_range_eV": 0.0, "absorption_of_a_small_sphere_in_water_um2_per_um3": {"400 to 700 nm": 8.6, "700 to 1350 nm": 5.6}, "mean_interband_ε2_from_800_to_2500_nm": 22}, "ground_state": {"method": "r²SCAN", "program": "dft", "energy_above_hull_meV_per_atom": 28, "magnetic_order": "antiferromagnetic"}, "notes_on_the_results": {"notes": ["The free electrons' plasma energy is 3.03 eV (3.8 along a, 3.0 along b and 2.0 along c). The plasmon is given for light polarised along a, where the crystal conducts best. That polarisation's ε₁ first rises through zero at 0.86 eV, but with an ε₂ of 21 that is too damped to count as a plasmon. The lowest zero that is sharp, or has little loss, is the plasmon at 18.17 eV.", "Up to 8 eV, the mean ε₂ of the transitions between bands has local peaks of 29 at 0.7 eV and 24 at 4.1 eV. For light polarised along a, the ε₂ of the transitions between bands is already over 1 at 0.3 eV, the lowest energy that is looked at, so no onset is given. A clear window, in which it stays under 1 just above the plasmon, is looked for only where the plasmon lies under 5 eV.", "The absorption of a small sphere of it in water has no strong, clear peak between 0.5 and 5 eV, but rises to 27 μm² per μm³ by 5 eV. The sphere's plasmon needs ε₁ near −3.5 and a small ε₂.", "From 0.89 eV to 1.57 eV, ε₁ is negative for one polarisation and positive for another, and that is the widest of several such stretches. But to count as hyperbolic it has to be larger in size than ε₂ in both, and no such range is 0.05 eV wide. Within that stretch it comes nearest at 1.28 eV, where ε is 3.0 + 19i along a, −5.4 + 25i along b and 13 + 8.8i along c.", "The remaining notes are on the crystal's structure and ground state.", "The crystal's relaxation moved far from the starting structure.", "The crystal's relaxation began in space group Pnma with 16 atoms in the primitive cell, and ended within 0.03 Å of the higher symmetry of space group Cmcm.", "Another structure of this formula, one built by analogy with a form of FeGa₃, in space group P4_2/mnm, lies 9 meV per atom below the crystal."]}, "run_times": {"this_property": ["r²SCAN single point with independent-particle optics (16 atoms, 400 k-points, 90 empty bands, spin-polarised): 45 min on 16 vCPUs (AMD EPYC)."]}}